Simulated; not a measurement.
{"formula": "CsY(SeO3)Cl2", "space_group": "P2_1/c", "property": "electronic permittivity and Born charges", "method": {"name": "HSE06 perturbation theory, with the ions held, on the structure from r²SCAN+rVV10", "program": "dft", "known_error": "In our tests of HSE06 on 19 crystals without moments, the electronic permittivity was typically 2% from the measured one, and at worst 35% too low."}, "notes": ["The indices and the reflectance, at normal incidence, hold well below the gap and above the vibrations, and the polarisability is by Clausius and Mossotti's relation. A single permittivity is a mean over directions, and the single index and the reflectance follow from the mean electronic permittivity. The principal indices are listed lowest first, and the birefringence is their spread.", "Tensors have x along a and y in the plane of a and b, and a Born tensor is that of the atom at its site's listed position, with a row for each direction of the field. An element's sites are numbered in the structure's order.", "The structure's stability wasn't tested in HSE06.", "The remaining notes are on the crystal's structure and ground state.", "The gap in r²SCAN+rVV10 is typically 20 to 30% too narrow, by our tests."], "values": {"electronic_permittivity": 2.68, "refractive_index": 1.64, "principal_refractive_indices": [1.604, 1.624, 1.68], "birefringence": 0.076, "reflectance_below_the_gap": 0.058, "electronic_polarisability_Å3_per_formula_unit": 16.9, "electronic_permittivity_tensor": [[2.82, 0, -0.01], [0, 2.64, 0], [-0.01, 0, 2.57]], "born_charges_e": [{"site": "Cs", "mean": 1.31, "tensor": [[1.31, -0.07, 0.07], [-0.07, 1.18, 0.04], [0.11, 0.06, 1.43]]}, {"site": "Y", "mean": 3.82, "tensor": [[4.11, -0.03, 0.1], [0, 4.01, -0.05], [-0.18, -0.12, 3.33]]}, {"site": "Se", "mean": 2.61, "tensor": [[3.63, 0.02, -0.23], [0.02, 2.79, -0.07], [-0.06, -0.01, 1.42]]}, {"site": "Cl1", "mean": -1.19, "tensor": [[-0.95, 0.05, 0], [0.04, -0.95, 0.09], [0.06, 0.06, -1.66]]}, {"site": "Cl2", "mean": -1.2, "tensor": [[-1.13, -0.03, 0.08], [-0.01, -0.82, 0.15], [-0.01, 0.14, -1.66]]}, {"site": "O1", "mean": -1.85, "tensor": [[-2.05, -0.37, -0.51], [-0.7, -2.59, -0.51], [-0.08, -0.05, -0.89]]}, {"site": "O2", "mean": -1.85, "tensor": [[-2.02, 0.51, -0.46], [0.74, -2.76, 0.48], [-0.02, 0.02, -0.79]]}, {"site": "O3", "mean": -1.65, "tensor": [[-2.9, -0.1, 0.95], [-0.05, -0.87, 0.06], [0.18, 0.03, -1.18]]}]}, "structure": {"cell": {"a": 6.623, "b": 6.933, "c": 17.593, "beta": 102.51}, "sites": [["Cs", "4e", 0.246, 0.2102, 0.0579], ["Y", "4e", 0.1388, 0.67, 0.2576], ["Se", "4e", 0.3611, 0.1785, 0.2948], ["Cl", "4e", 0.1262, 0.6907, 0.1071], ["Cl", "4e", 0.2342, 0.6383, 0.4108], ["O", "4e", 0.178, 0.1555, 0.7524], ["O", "4e", 0.1863, 0.5057, 0.7697], ["O", "4e", 0.4907, 0.6606, 0.2706]], "relaxed_in": "r²SCAN+rVV10", "starting_structure": "a calculated one from the Materials Project"}, "ground_state": {"method": "r²SCAN+rVV10", "program": "dft", "energy_above_hull_meV_per_atom": 3, "magnetic_order": "none"}, "run_times": {"this_property": ["HSE06 single point (32 atoms, 9 k-points): 42 s on 16 vCPUs (Intel Xeon).", "HSE06 DFPT permittivity and Born charges with their ground state (32 atoms, 9 k-points, further k-points of its own for the field's response): 2.4 min on 32 vCPUs (Intel Xeon).", "Together these used 87 vCPU-minutes."]}}